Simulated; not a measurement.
{"formula": "La3FeAu", "space_group": "C2/m", "property": "Bader charges", "method": {"name": "r²SCAN, with Bader's analysis of the density", "program": "our DFT code", "known_error": "In our tests on over 100 crystals, our DFT code's and VASP's mean charges of an element differed by 0.01 e in the median, and by about 0.3 e at most, in perchlorates, where our DFT code's match a calculation with all the electrons."}, "notes": ["Sites are numbered by element in the order of the structure's list, and are given only where an element's atoms differ by 0.05 e or more.", "A Bader charge is not an oxidation state: in a salt it's usually smaller, and in an alloy it also counts how the atoms share the space.", "Our own script averages the atoms' charges, and gives any maximum of the density on a bond between two like atoms of a non-metal or metalloid to those atoms.", "Electrons between the atoms, as in an electride, count as an atom's unless the density has a maximum there.", "The values leave out spin–orbit coupling.", "The remaining notes are on the crystal's structure and ground state.", "r²SCAN puts the magnetic metals Cr, Fe and Co too low in energy beside many of their compounds, so one that has been made can seem unstable, most of all where that element is among its competing phases.", "r²SCAN can give a metal moments that are too large, or that the real one lacks, and can choose the wrong order."], "caution": "The crystal's structure or ground state is in some doubt; see the notes after the results.", "structure": {"cell": {"a": 16.764, "b": 3.974, "c": 8.677, "beta": 93.06}, "sites": [["La", "4i", 0.0547, 0, 0.3123], ["La", "4i", 0.2329, 0, 0.6956], ["La", "4i", 0.4033, 0, 0.0518], ["Fe", "4i", 0.2189, 0, 0.0477], ["Au", "4i", 0.4057, 0, 0.4237]], "relaxed_in": "r²SCAN", "starting_structure": "a calculated one from the Alexandria database"}, "values": {"mean_charges_e": {"La": 0.92, "Fe": -1.1, "Au": -1.67}, "charges_of_unlike_sites_e": {"La1": 1.07, "La2": 1.15, "La3": 0.55}, "mean_basin_volumes_Å3": {"La": 28.9, "Fe": 23.3, "Au": 34.4}}, "ground_state": {"method": "r²SCAN", "program": "our DFT code", "energy_above_hull_meV_per_atom": 116, "magnetic_order": "antiferromagnetic", "kind_of_order_is_decided_in_this_method": false}, "notes_on_the_results": {"notes": ["The remaining notes are on the crystal's structure and ground state.", "The magnetic order is undecided, since the lowest states are too close to rank with confidence."]}, "run_times": {"this_property": ["Our DFT code, r²SCAN single point with Bader charges (20 atoms, 200 k-points, spin-polarised): 6.8 min on 16 vCPUs (AMD EPYC)."]}}